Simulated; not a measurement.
{"formula": "Zr6FeP2", "space_group": "P-62m", "property": "magnetocrystalline anisotropy and orbital moments", "method": {"name": "r²SCAN with spin–orbit coupling, in the projected form, by second variation, summed by tetrahedra", "program": "dft", "known_error": "On 20 ferromagnetic metals in our tests, given their measured structures and orders, it had the measured easy direction for 16 and the anisotropy constant within a factor of two for 10, but another order can reverse its sign. r²SCAN has no unique form for spins that can tilt. On 60 random magnets with small cells, in the DFT code but with smearing, older PAW data and coarser k-meshes, the spin–orbit part in its multicollinear form, which we trust less, differed from the projected form's by a median of 21%, and had the other sign for 6. In the projected form, second variation came within 10% of self-consistent runs for 56 of the 58 of those that had both."}, "notes": ["The anisotropy is for 0 K, and includes the dipolar energy. We haven't tested the orbital moments against measurements.", "An element's sites are numbered as they come in the structure.", "The remaining notes are on the crystal's structure and ground state.", "r²SCAN puts the magnetic metals Cr, Fe and Co too low in energy beside many of their compounds, so one that has been made can seem unstable, most of all where that element is among its competing phases.", "r²SCAN can give a metal moments that are too large, or that the real one lacks, and can choose the wrong order."], "structure": {"cell": {"a": 7.329, "c": 3.626}, "sites": [["Zr", "3f", 0.4191, 0, 0], ["Zr", "3g", 0.7501, 0, 0.5], ["Fe", "1a", 0, 0, 0], ["P", "2d", "1/3", "2/3", 0.5]], "relaxed_in": "r²SCAN", "starting_structure": "a calculated one from the Alexandria database"}, "values": {"anisotropy_constant_MJ_per_m3": 0.21, "anisotropy_energy_meV_per_magnetic_atom": 0.22, "easy_axis": "[210]", "hard_axis": "c", "direction_is_clear_of_the_k_point_error": true, "orbital_moments_μB": {"spins along [210]": {"Zr2": -0.005, "Fe": 0.041}, "spins along b": {"Zr2": -0.004, "Fe": 0.039}}}, "ground_state": {"method": "r²SCAN", "program": "dft", "energy_above_hull_meV_per_atom": 88, "magnetic_order": "antiferromagnetic"}, "notes_on_the_results": {"notes": ["In the calculated order, spins are parallel out to 7.25 Å, and opposed in 2/3 of the Fe–Fe pairs at 7.33 Å and in 2/3 at 8.18 Å. The real crystal's pattern can be another.", "Spin–orbit coupling is added to the collinear state by second variation. In r²SCAN the spin moments within atomic spheres are Zr1 ±0.03, Zr2 ±0.06, Fe ±1.80 μB.", "The easiest direction is [210]. Spins along b cost 0.216 meV per magnetic atom more, and along c, the hardest, 0.317. The barrier between the first two is K = 0.205 MJ/m³, to within about 0.022 from the k-points and how they are summed. The order has less symmetry than the crystal, and this is for the domain whose spins are reversed by the shortest step along [110] and kept by that along b.", "In meV per magnetic atom, the energy along b less that along [210] is made of +0.182 from spin–orbit coupling in second variation with smearing, +0.038 from removing the smearing and −0.004 from the dipolar fields between the atoms (without a sample's shape). Half the change in each element's spin–orbit energy is Zr +0.159, Fe +0.020, P +0.001. That splits what two elements cause together equally between them, and would add up to the first part if second order were exact.", "Orbital moments are means over a site's atoms, projected on orthogonalised (Löwdin) atomic orbitals, in second variation, and positive where parallel to the atom's spin.", "The dipolar part is summed over the spin density of the run without spin–orbit coupling. It leaves out each atom's field on itself, taking an atom to be all the points that lie nearest to it.", "In its projected form, r²SCAN sees the spin density only along the direction that is being tested, so a tilt of the spins away from that direction has no exchange field.", "The finest k-mesh has 1,200 points. The directions' energies are summed on it by tetrahedra, which have no smearing but converge more slowly with the k-mesh. The density, the spin and orbital moments and the elements' shares have a Gaussian smearing of 0.1 eV. The PAW data and the cutoff, of 561 eV, are the defaults of the DFT code."]}, "run_times": {"this_property": ["r²SCAN single point (18 atoms, 150 k-points, spin-polarised): 66 s on 8 vCPUs (Intel Xeon).", "NumPy and SciPy, dipolar sum over the spin density: 10 s on 8 vCPUs (Intel Xeon).", "r²SCAN single point with force-theorem magnetic anisotropy, continued from the converged state (18 atoms, 150 k-points, 1,200-point k-mesh for the non-self-consistent bands, spin-polarised): 9.7 min on 8 vCPUs (Intel Xeon).", "Together these used 88 vCPU-minutes."]}}